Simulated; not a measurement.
{"formula": "Hg3MnO2F6", "space_group": "P-3m1", "property": "altermagnetism and spin splitting", "method": {"name": "r²SCAN+U+rVV10 (U = 1.7 eV on Mn)", "program": "our DFT code", "known_error": "Its classing of a given order agreed with a second analysis for all 137 antiferromagnets in our tests, so it is as sure as the calculated order and structure."}, "notes": ["In the calculated order, spins are opposed in all of the Mn–Mn pairs at 4.75 Å and in none at 6.80 Å. The real crystal's pattern can be another.", "The values leave out spin–orbit coupling.", "The remaining notes are on the crystal's structure and ground state.", "In our tests on five chlorides and bromides, the gap in r²SCAN with a U was up to 1.5 eV too narrow. We have tested no fluoride, whose gap may be several eV too narrow.", "r²SCAN+U+rVV10 can choose the wrong magnetic order, or give one to a crystal that really has none."], "caution": "The crystal's structure or ground state is in some doubt; see the notes after the results.", "structure": {"cell": {"a": 6.796, "c": 4.747}, "sites": [["Hg", "3e", 0.5, 0, 0], ["Mn", "1b", 0, 0, 0.5], ["O", "2d", "1/3", "2/3", 0.1258], ["F", "6i", 0.1272, 0.8728, 0.7157]], "relaxed_in": "r²SCAN+U+rVV10 (U = 1.7 eV on Mn)", "starting_structure": "a guess, made by putting other elements into another crystal's structure, and relaxing or resizing it with learned potentials"}, "values": {"is_altermagnet": false, "largest_spin_moment_within_a_sphere_μB": 2.52}, "ground_state": {"method": "r²SCAN+U+rVV10", "program": "our DFT code", "energy_above_hull_meV_per_atom": 22, "magnetic_order": "antiferromagnetic"}, "repeats": [{"of": "an analysis of altermagnetism", "report": ["VASP calculated it again in r²SCAN+U+rVV10, from its magnetic order and with no atom moved. The largest moment in an atom's sphere is 2.52 μB, where it was 2.52.", "Spin symmetry: it isn't an altermagnet, since a translation takes one spin's atoms to the other's, which makes the two spins' bands the same at every k-point. None of the orders that the ground state searched is one.", "VASP made no search of its own for magnetic orders."], "run_times": {"this_calculation": ["Our DFT code, r²SCAN+U+rVV10 single point (24 atoms, 36 k-points, spin-polarised): 30 s on 4 vCPUs (Intel Xeon).", "Our DFT code, r²SCAN+U+rVV10 single point (24 atoms, 144 k-points, spin-polarised): 23 s on 16 vCPUs (Intel Xeon)."]}}], "notes_on_the_results": {"notes": ["It isn't an altermagnet, since a translation takes one spin's atoms to the other's, which makes the two spins' bands the same at every k-point. None of the orders that were searched is one.", "The remaining notes are on the crystal's structure and ground state.", "The crystal lies 22 meV per atom above another structure of this formula, one from our own calculations in space group R-3m."]}}